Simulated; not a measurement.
{"formula": "PbMgSn2Br8", "space_group": "P2/m", "property": "spin–orbit splittings at the band edges", "method": {"name": "r²SCAN with spin–orbit coupling", "program": "dft", "known_error": "In our tests on 11 semiconductors with no atom heavier than tellurium, r²SCAN's split-off energies were typically 5% under the measured ones (in Carrier and Wei, arXiv:cond-mat/0403409), while its gaps are usually too narrow, and its spin splittings have had only one test against measurement (Sakano et al., arXiv:1205.3005)."}, "notes": ["The bands, and so the gap, were made self-consistent with spin–orbit coupling, with no atom moved.", "The crystal has an inversion, which with time reversal keeps every level twofold, so no band's spins are split.", "Coordinates of k are in the reciprocal axes of the conventional cell.", "The remaining notes are on the crystal's structure and ground state.", "Without spin–orbit coupling, the gap in r²SCAN+rVV10 of a halide of Tl or Pb is typically about 10% too narrow.", "With spin–orbit coupling a gap in r²SCAN+rVV10 is usually too narrow, so it needn't be nearer the real one than the gap without."], "values": {"r²SCAN_gap_without_the_coupling_eV": 2.66, "r²SCAN_gap_with_the_coupling_eV": 2.29, "valence_top_at": "zone-boundary point k = (0.5, 0, 0)", "conduction_bottom_at": "zone-boundary point k = (0, 0, 0.5)", "valence_spin_splitting_meV": 0, "valence_spin_splitting_coefficient_α_eV_Å": 0, "conduction_spin_splitting_meV": 0, "conduction_spin_splitting_coefficient_α_eV_Å": 0}, "structure": {"cell": {"a": 6.567, "b": 8.587, "c": 6.935, "beta": 90.47}, "sites": [["Pb", "1a", 0, 0, 0], ["Mg", "1b", 0, 0.5, 0], ["Sn", "2l", 0.5, 0.2627, 0.5], ["Br", "2m", 0.2533, 0, 0.6421], ["Br", "2n", 0.2255, 0.5, 0.673], ["Br", "4o", 0.2415, 0.2759, 0.1446]], "relaxed_in": "r²SCAN+rVV10", "starting_structure": "a calculated one from the Alexandria database"}, "ground_state": {"method": "r²SCAN+rVV10", "program": "dft", "energy_above_hull_meV_per_atom": 64, "magnetic_order": "none"}, "notes_on_the_results": {"notes": ["Without the coupling, neither edge is a threefold level that lies clear of the other bands, so no split-off energy is given."]}, "run_times": {"this_property": ["r²SCAN single point, 2 runs (12 atoms): 4 s (24 k-points) and 9 s (96 k-points) on 4 vCPUs (AMD EPYC).", "r²SCAN single point with band energies, 3 runs (12 atoms, 24 k-points): from 5 s (bands at 68 k-points) to 16 s (bands at 51 k-points) on 16 vCPUs, summing to 26 s.", "r²SCAN+SOC single point with band energies (12 atoms, 24 k-points, with a search for the band edges over many further k-points): 8 s on 16 vCPUs (AMD EPYC).", "Together these used 9.9 vCPU-minutes."]}}